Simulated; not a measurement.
{"formula": "InBr", "space_group": "Cmcm", "property": "relaxed structure and ground state", "method": {"name": "PBEsol", "program": "VASP 6.6.1", "in_general": "The crystal is relaxed with density functional theory in VASP, a plane-wave PAW code, using PBEsol, a GGA functional, with spin. DFT starts from a learned potential's guess (PET-MAD or PET-OMat) where that lies near the starting structure, and from the starting structure too where the guess goes far. A few collinear magnetic orders are tried wherever a moment survives, and the relaxation keeps the starting symmetry unless such an order lowers it. All this is at 0 K, for perfectly ordered crystals, without zero-point energy, spin–orbit coupling, a Hubbard U or long-range dispersion forces. VASP gives the energies, forces and stresses, and our own optimiser moves the atoms and the cell, with the stress corrected for the finite cutoff."}, "values": {"volume_Å3_per_atom": 30.21, "density_g_per_cm3": 5.35, "formation_energy_eV_per_atom": -0.62, "band_gap_eV": 0.62, "least_direct_gap_eV": 0.93, "magnetic_order": "none"}, "structure": {"cell": {"a": 4.47, "b": 12.026, "c": 4.496}, "sites": [["In", "4c", 0, 0.1035, 0.25], ["Br", "4c", 0, 0.3517, 0.25]], "relaxed_in": "PBEsol", "starting_structure": "a measured one from the Crystallography Open Database", "before_relaxation": {"space_group": "Cmcm", "cell": {"a": 4.46, "b": 12.39, "c": 4.73}, "sites": [["In", "4c", 0, 0.114, 0.25], ["Br", "4c", 0, 0.34, 0.25]]}}, "measured": ["Measured at an unlisted temperature: a = 4.460 Å, b = 12.390 Å and c = 4.730 Å (Wyckoff, Crystal Structures, volume 1, 1963; COD 9008982). The relaxed volume is 7.5% smaller. In the measured cell, the relaxed fractional coordinates put every atom within 0.15 Å of its measured place."], "notes_on_the_results": {"notes": ["Relaxed InBr: space group Cmcm, 4 atoms in the primitive cell, 30.21 Å³ per atom, 5.35 g/cm³", "Neighbours: In has 5 Br (1 at 2.98 and 4 at 3.22 Å) and 2 In at 3.35 Å [2 more Br at 3.76 Å]. Br has 5 In (1 at 2.98 and 4 at 3.22 Å).", "The strongest bonds, judged by their lengths, began as separate groups or atoms and now form a three-dimensional network. A bond that joins them, In–In, has shortened from 3.68 to 3.35 Å.", "Formation energy: −0.620 eV per atom, from tetragonal In (space group I4/mmm) and solid Br₂ (space group Cmce).", "Magnetism: no moments survive from a start with parallel spins.", "Band gap (PBEsol): 0.62 eV, indirect, from a point near k = (0.54, 0, 0) to a point near k = (0, 0.98, 0.32). The least direct gap is 0.93 eV, at a point near k = (0, 0.98, 0.32). Here k is in the reciprocal axes of the conventional cell."]}, "run_times": {"this_calculation": ["VASP, PBEsol single point (4 atoms, 36 k-points, spin-polarised, light settings): 28 s on 16 vCPUs (Intel Xeon).", "The learned potential PET-OMat, finite-difference Hessian to precondition DFT's relaxation, 3 runs (4 atoms): 7 to 13 s each on 4 vCPUs (Intel Xeon), summing to 27 s.", "VASP, PBEsol relaxation, 3 runs (4 atoms): from 52 s (36 k-points, 5 steps) to 78 s (72 k-points, 4 steps) on 16 vCPUs, summing to 3.2 min.", "VASP, PBEsol single point with band energies (4 atoms, 200 k-points, bands at 249 k-points): 2.0 min on 16 vCPUs (Intel Xeon).", "Together these used 93 vCPU-minutes."]}}